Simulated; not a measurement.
{"formula": "Ba2PtIn3", "space_group": "Cm", "property": "orbital make-up of the electronic states", "method": {"name": "r²SCAN, with Löwdin's projections of the states", "program": "our DFT code", "known_error": "In our tests on 61 crystals, our DFT code and VASP agreed within 0.05 eV on a centre and 1 point on a share nine times in ten, but another choice of orbitals often changes a share by 10 to 60% of itself, and typically moves a centre by 0.1 eV, or by 0.3 for an early metal's d and 0.7 for a metal's p."}, "notes": ["Our DFT code projects the states on free atoms' orbitals, made orthogonal by Löwdin's method, and our own script averages over energy, so counts and shares are approximate.", "A shell's centre is the mean energy of the middle 80% of its filled states, over all its element's atoms, and its marks are the means around their 10% and 90% points. Its count includes its share of the bonds, so a formally empty shell has one too.", "Energies are from the Fermi level, and states are counted down to −12 eV, or −17 for Ba 5p, In 5s and In 5p. A shell may have gaps between its marks, so its centre is a mean and needn't be a level. Weight in a distant band can pull a mark far out, and the centre too.", "Densities of states are of both spins, and are converged to about 5%, except beside narrow peaks and in dips. Those at the Fermi level are averaged over about 0.1 eV, so beside a steep edge they take in its tail.", "The rest of the states lies in shells that aren't named, such as most elements' outer s, or in no orbital, as between the atoms. Most metals' empty p shells aren't projected on, so their neighbours' counts and shares take in part of that weight.", "The empty d shell of Ba is projected on for the shares, and not for the counts.", "The d shell of Ba is wide enough to take in part of the neighbours' states, so its weight at the Fermi level can be too high.", "These states are calculated without spin–orbit coupling, which would split Ba 5p, In 5p and Pt 5d."], "values": {"filled_shells": {"Ba 5p": {"electrons_per_atom": 5.9, "centre_eV": -13.95, "lower_mark_eV": -14.3, "upper_mark_eV": -13.7}, "Pt 5d": {"electrons_per_atom": 9.2, "centre_eV": -2.72, "lower_mark_eV": -3.6, "upper_mark_eV": -1.7}, "In 5s": {"electrons_per_atom": 1.4, "centre_eV": -5.27, "lower_mark_eV": -7.5, "upper_mark_eV": -1.7}, "In 5p": {"electrons_per_atom": 2.4, "centre_eV": -2.15, "lower_mark_eV": -7.1, "upper_mark_eV": -0.3}}, "states_at_the_fermi_level_per_eV_per_atom": 0.31, "mean_states_per_eV_per_atom_in_ranges_from_the_fermi_level": {"−1.5 to 0 eV": 0.59, "−0.3 to 0 eV": 0.45, "0 to 0.3 eV": 0.4, "0 to 1.5 eV": 0.55}, "shares_at_the_fermi_level_percent": {"In 5p": 48, "Ba 5d": 30, "Pt 5d": 9, "In 5s": 6, "the rest": 7}, "states_at_the_fermi_level_per_eV_per_atom_of_its_element": {"Ba 5d": 0.28, "Pt 5d": 0.17, "In 5s": 0.037, "In 5p": 0.3}}, "structure": {"cell": {"a": 12.272, "b": 4.788, "c": 8.143, "beta": 129.67}, "sites": [["Ba", "2a", 0, 0, 0], ["Ba", "2a", 0.1339, 0, 0.6029], ["Pt", "2a", 0.4187, 0, 0.5982], ["In", "2a", 0.3734, 0, 0.2147], ["In", "2a", 0.6967, 0, 0.9818], ["In", "2a", 0.7731, 0, 0.4144]], "relaxed_in": "r²SCAN", "starting_structure": "a calculated one from the Alexandria database"}, "ground_state": {"method": "r²SCAN", "program": "our DFT code", "energy_above_hull_meV_per_atom": 48, "magnetic_order": "none"}, "notes_on_the_results": {"notes": ["Within 1.5 eV of the Fermi level the density of states, per eV and atom and averaged over about 0.1 eV, is highest (0.81) at −0.45 eV. It stays above half of that from −1.63 to −0.12 eV, which reaches beyond those 1.5 eV. Within 1.5 eV of the Fermi level it is lowest (0.30) at +0.05 eV."]}, "run_times": {"this_property": ["Our DFT code, r²SCAN single point with density of states, 2 runs (6 atoms, 8×8×8 k-mesh, 15×15×15 k-mesh for the density of states): 53 to 84 s each on 16 vCPUs (AMD EPYC).", "Of these, the runs added for the analysis of the shells (methods run: r²SCAN) used 22 vCPU-minutes.", "Of these, the runs added for the analysis of the Fermi level (methods run: r²SCAN) used 14 vCPU-minutes.", "A calculation may also rest on runs that weren't added for it."]}}